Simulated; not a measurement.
{"formula": "C4H12CoO9", "space_group": "Cc", "property": "effective masses", "method": {"name": "r²SCAN+U+rVV10 without spin–orbit coupling or phonons, as the bare bands' conductivity masses, averaged over each edge's carriers at 300 K", "program": "The DFT code and BoltzTraP2 26.3.1"}, "notes": ["A carrier's mass is the harmonic mean over directions.", "The distance to the next band is the least at one k-point, among the states within 0.1 eV of the edge.", "A density-of-states mass is that of one band with both spins which would hold as many carriers.", "The moments are held in their order, which a real crystal may have lost at 300 K. Another order, even of nearly the same energy, can halve or double a heavy mass.", "Values are capped at 50 mₑ. A heavier mass is only rough, and the interpolation's noise can make it far too light.", "These masses can depend strongly on the U, and with the same U two codes differed by a quarter in one of our tests. Real carriers in such a crystal may hop as small polarons, which are left out.", "Coordinates of k are in the reciprocal axes of the conventional cell.", "The remaining notes are on the crystal's structure and ground state.", "In our tests on oxides, the gap in r²SCAN with a U missed measured ones by 0.5 eV on average, and was about as often too wide as too narrow.", "r²SCAN+U+rVV10 can choose the wrong magnetic order, or give one to a crystal that really has none.", "With a U, an order of the d orbitals can distort a crystal far more than it really does."], "caution": "Some of these results are doubtful; see the notes after them.", "structure": {"cell": {"a": 5.165, "b": 12.842, "c": 13.126, "beta": 95.36}, "sites": [["Co", "4a", 0, 0.0291, 0], ["H", "4a", 0.0118, 0.3013, 0.7911], ["H", "4a", 0.0337, 0.428, 0.5919], ["H", "4a", 0.1085, 0.3526, 0.9616], ["H", "4a", 0.1641, 0.2096, 0.0667], ["H", "4a", 0.1694, 0.1365, 0.1643], ["H", "4a", 0.2238, 0.4838, 0.1469], ["H", "4a", 0.2755, 0.0187, 0.3535], ["H", "4a", 0.3295, 0.365, 0.3357], ["H", "4a", 0.3343, 0.2915, 0.4332], ["H", "4a", 0.3878, 0.1478, 0.5373], ["H", "4a", 0.4687, 0.0683, 0.9091], ["H", "4a", 0.4871, 0.1975, 0.7092], ["C", "4a", 0.0971, 0.1308, 0.6773], ["C", "4a", 0.2135, 0.2902, 0.7768], ["C", "4a", 0.2855, 0.2086, 0.7237], ["C", "4a", 0.4012, 0.3686, 0.8226], ["O", "4a", 0.1174, 0.1184, 0.2877], ["O", "4a", 0.1708, 0.0823, 0.6002], ["O", "4a", 0.2069, 0.459, 0.5967], ["O", "4a", 0.2195, 0.1402, 0.0932], ["O", "4a", 0.281, 0.3613, 0.407], ["O", "4a", 0.2954, 0.0375, 0.9047], ["O", "4a", 0.3257, 0.4187, 0.8984], ["O", "4a", 0.3819, 0.3832, 0.2126], ["O", "4a", 0.499, 0.1936, 0.4996]], "relaxed_in": "r²SCAN+U+rVV10 (U = 2.3 eV on Co)", "starting_structure": "a measured one from the Crystallography Open Database"}, "values": {"electron_mass_mₑ": 45, "electron_masses_by_direction_mₑ": {"at 2° from the normal to the bc plane": 29, "along b": 43, "at 2° from c": "over 50"}, "electron_density_of_states_mass_mₑ": 16, "effective_density_of_conduction_states_at_300_K_per_cm3": 1.7e+21, "conduction_bottom_at": "zone-boundary point k = (0.5, 0.5, −0.5)", "distance_to_the_next_conduction_band_of_its_spin_eV": 0.0, "distance_to_the_conduction_bottom_of_the_other_spin_eV": 0.03, "hole_mass_mₑ": 24, "hole_masses_by_direction_mₑ": {"at 6° from [10−1]": 13, "at 27° from the normal to the bc plane": 23, "along b": "over 50"}, "hole_density_of_states_mass_mₑ": 10, "effective_density_of_valence_states_at_300_K_per_cm3": 7.9e+20, "valence_top_at": "zone-boundary point k = (0.5, 0.5, 0)", "distance_to_the_next_valence_band_of_its_spin_eV": 0.0, "distance_to_the_valence_top_of_the_other_spin_eV": 0.27}, "ground_state": {"method": "r²SCAN+U+rVV10", "program": "dft", "energy_above_hull_meV_per_atom": 81, "magnetic_order": "ferromagnetic", "kind_of_order_is_decided_in_this_method": false}, "notes_on_the_results": {"notes": ["The conduction band comes within 0.02 eV of its bottom at the zone-boundary point k = (0.5, 0.5, 0) too.", "Electrons, whose edge lies at the zone-boundary point k = (0.5, 0.5, −0.5): 28.7 mₑ at 2° from the normal to the bc plane, 43.1 along b and 110 at 2° from c, with a harmonic mean of 44.9. Their band comes within 0.02 eV of that edge at the zone-boundary point k = (0.5, 0.5, 0), where the gap counts as direct. Their density-of-states mass, that of one band with both spins which would hold as many carriers as all their valleys do, is 16.3 mₑ. At the edge's own wavevector, the next band of its spin lies 0.06 eV higher. Among the states within 0.1 eV of the edge, that vertical distance falls to zero. The other spin's edge lies about 0.03 eV higher.", "Holes, whose edge lies at the zone-boundary point k = (0.5, 0.5, 0): 12.8 mₑ at 6° from [10−1], 23.3 at 27° from the normal to the bc plane and 190 along b, with a harmonic mean of 23.7. Their density-of-states mass, that of one band with both spins which would hold as many carriers as all their valleys do, is 9.99 mₑ. At the edge's own wavevector, the next band of its spin lies 0.07 eV lower. Among the states within 0.1 eV of the edge, that vertical distance falls to zero. The other spin's edge lies about 0.27 eV lower.", "The remaining notes are on the crystal's structure and ground state.", "Its volume ends 7% smaller than in the measured structure from which it began. The calculation leaves out thermal and zero-point expansion.", "The crystal's structure is within 0.1 Å of space group C2/c.", "The crystal's relaxation began in space group C2/c with 52 atoms in the primitive cell, and didn't keep that symmetry.", "The magnetic order is undecided, since the lowest states are too close to rank with confidence."], "on_the_method": {"known_error": "We have no test on magnets or on bands as narrow as its electrons' and holes', whose masses depend strongly on the functional and the U, and whose real carriers often hop as small polarons."}}, "run_times": {"this_property": ["r²SCAN+U+rVV10 single point with band energies, 5 runs (52 atoms, 96 k-points, spin-polarised): from 43 s (bands at 1 k-point) to 4.1 min (bands at 320 k-points) on 16 vCPUs (AMD EPYC), summing to 11 min.", "BoltzTraP2, band interpolation and Boltzmann transport (52 atoms, 10 bands, 120 irreducible k-points): 5 s on 4 vCPUs (Intel Xeon).", "Together these used 3.0 vCPU-hours."]}}